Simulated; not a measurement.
{"formula": "SrIr2Al5", "space_group": "Immm", "property": "orbital make-up of the electronic states", "method": {"name": "r²SCAN, with Löwdin's projections of the states", "program": "our DFT code", "known_error": "In our tests on 61 crystals, our DFT code and VASP agreed within 0.05 eV on a centre and 1 point on a share nine times in ten, but another choice of orbitals often changes a share by 10 to 60% of itself, and typically moves a centre by 0.1 eV, or by 0.3 for an early metal's d and 0.7 for a metal's p."}, "notes": ["Our DFT code projects the states on free atoms' orbitals, made orthogonal by Löwdin's method, and our own script averages over energy, so counts and shares are approximate.", "A shell's centre is the mean energy of the middle 80% of its filled states, over all its element's atoms, and its marks are the means around their 10% and 90% points. Its count includes its share of the bonds, so a formally empty shell has one too.", "Energies are from the Fermi level, and states are counted down to −12 eV, or −17 for Al 3p. A shell may have gaps between its marks, so its centre is a mean and needn't be a level. Weight in a distant band can pull a mark far out, and the centre too.", "Densities of states are of both spins, and are converged to about 5%, except beside narrow peaks and in dips. Those at the Fermi level are averaged over about 0.1 eV, so beside a steep edge they take in its tail.", "The rest of the states lies in shells that aren't named, such as most elements' outer s, or in no orbital, as between the atoms. Most metals' empty p shells aren't projected on, so their neighbours' counts and shares take in part of that weight.", "The empty d shell of Sr is projected on for the shares, and not for the counts.", "The d shell of Sr is wide enough to take in part of the neighbours' states, so its weight at the Fermi level can be too high.", "These states are calculated without spin–orbit coupling, which would split Ir 5d."], "values": {"filled_shells": {"Ir 5d": {"electrons_per_atom": 8.3, "centre_eV": -3.21, "lower_mark_eV": -5.0, "upper_mark_eV": -1.3}, "Al 3p": {"electrons_per_atom": 2.2, "centre_eV": -3.42, "lower_mark_eV": -7.3, "upper_mark_eV": -0.5}}, "states_at_the_fermi_level_per_eV_per_atom": 0.41, "mean_states_per_eV_per_atom_in_ranges_from_the_fermi_level": {"−1.5 to 0 eV": 0.48, "−0.3 to 0 eV": 0.45, "0 to 0.3 eV": 0.4, "0 to 1.5 eV": 0.3}, "shares_at_the_fermi_level_percent": {"Al 3p": 51, "Ir 5d": 25, "Sr 4d": 11, "the rest": 13}, "states_at_the_fermi_level_per_eV_per_atom_of_its_element": {"Sr 4d": 0.36, "Ir 5d": 0.41, "Al 3p": 0.34}}, "structure": {"cell": {"a": 4.077, "b": 7.322, "c": 10.187}, "sites": [["Sr", "2a", 0, 0, 0], ["Ir", "4j", 0.5, 0, 0.2679], ["Al", "2d", 0.5, 0, 0.5], ["Al", "8l", 0, 0.1897, 0.3351]], "relaxed_in": "r²SCAN", "starting_structure": "a calculated one from the Alexandria database"}, "ground_state": {"method": "r²SCAN", "program": "our DFT code", "energy_above_hull_meV_per_atom": 31, "magnetic_order": "none"}, "notes_on_the_results": {"notes": ["Within 1.5 eV of the Fermi level the density of states, per eV and atom and averaged over about 0.1 eV, is highest (0.60) at −0.50 eV. Within 1.5 eV of the Fermi level it is lowest (0.22) at +1.05 eV."]}, "run_times": {"this_property": ["Our DFT code, r²SCAN single point with density of states, 2 runs (8 atoms, 10×10×10 k-mesh, 18×18×18 k-mesh for the density of states): 30 to 36 s each on 16 vCPUs (AMD EPYC).", "Of these, the runs added for the analysis of the shells (methods run: r²SCAN) used 9.6 vCPU-minutes.", "Of these, the runs added for the analysis of the Fermi level (methods run: r²SCAN) used 8.0 vCPU-minutes.", "A calculation may also rest on runs that weren't added for it."]}}